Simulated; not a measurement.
{"formula": "Ba2SiO4", "space_group": "Pnma", "property": "vacancy", "of": {"defect": "Si vacancy", "charge": 0}, "method": {"name": "r²SCAN supercell, relaxed in a fixed cell", "program": "dft", "known_error": "In 25 pure metals the vacancy's energy was 0.3 eV from the measured one on average and up to 1.1 eV off, and five vacancies other than O's in compounds with a gap were 0.2 to 1.1 eV too low; no alloy or metallic compound was checked, and of magnetic compounds only two oxides, whose O vacancies were 0.3 and 0.9 eV too high."}, "notes": ["Those differ slightly, which adds to the error of any difference between the runs, and can by itself fail a check.", "It is in a supercell of 112 atoms that repeats every 12.7 Å.", "In the compound the chemical potential of Si is at most its element's, and wherever it is lower, the vacancy costs less by as much.", "Only the neutral defect was calculated, though in a crystal with a gap a charged one may cost less.", "The remaining notes are on the crystal's structure and ground state.", "The gap in r²SCAN is typically 20 to 30% too narrow, by our tests."], "caution": "Some of these results are doubtful; see the notes after them.", "values": {"formation_energy_with_its_atom_put_in_its_element_eV": 12.41, "element_as": "Si (space group Fd-3m)", "change_of_net_moment_muB": 0.0}, "structure": {"cell": {"a": 7.521, "b": 5.802, "c": 10.257}, "sites": [["Ba", "4c", 0.0086, 0.25, 0.1943], ["Ba", "4c", 0.3389, 0.25, 0.9155], ["Si", "4c", 0.272, 0.25, 0.5794], ["O", "4c", 0.1941, 0.25, 0.4291], ["O", "4c", 0.4885, 0.25, 0.584], ["O", "8d", 0.1929, 0.0189, 0.6498]], "relaxed_in": "r²SCAN", "starting_structure": "a calculated one from the Materials Project"}, "ground_state": {"method": "r²SCAN", "program": "dft", "energy_above_hull_meV_per_atom": 0, "magnetic_order": "none"}, "notes_on_the_results": {"notes": ["With no atom moved, it would take 17.57 eV in a run without spin, and perhaps far less with spin.", "Relaxing moves the nearest atoms: 4 O by between 0.87 Å inwards and 0.42 Å outwards. That counts only the distance from the site, and the whole move is up to 1.43 Å. The distances that shorten by 0.4 Å or more, to under 3.6 Å, are 1 Ba–O from 3.11 to 2.64 Å, 1 Ba–O from 3.58 to 2.74 Å, 2 O–O from 2.68 to 1.45 Å and 1 Ba–O from 4.89 to 3.40 Å.", "The crystal's gap in r²SCAN is 5.40 eV, and the vacancy leaves 4.0 electrons in it, about 0.6 eV above the valence band, and 4.0 electrons in it, about 1.0 eV above the valence band, and 2.0 empty states in it, about 4.4 eV above the valence band.", "A learned potential (PET-OMat) gave DFT its first guess. It also pushed the atoms around this vacancy to look for other minima, and the lowest that it reached in that way led DFT to the form that counts. Such a search can miss a still lower one. Six further starting structures for DFT had a new bond or two between the vacancy's anions. Those gave no clearly lower form. Also relaxed: the same site from a starting structure with bonded anions, 0.28 eV higher (its largest move is O's 1.00 Å, its shortest new contact is O–O at 1.50 Å and its highest filled level lies about 1.4 eV above the valence band); the same site from a starting structure with bonded anions, 0.59 eV higher (its largest move is O's 2.68 Å, its shortest new contact is O–O at 1.44 Å and its highest filled level lies about 1.3 eV above the valence band); the same site from a starting structure with bonded anions, 0.65 eV higher (its largest move is O's 1.12 Å, its shortest new contact is O–O at 1.45 Å and its highest filled level lies about 1.1 eV above the valence band); the same site from the undistorted crystal, 0.70 eV higher; the same site from a starting structure with bonded anions, 0.73 eV higher; the same site from a starting structure with bonded anions, 1.30 eV higher."]}, "run_times": {"this_property": ["The learned potential PET-OMat, relaxations of a supercell with a vacancy (111 atoms, 1 defect position): 2.9 min on 16 vCPUs (AMD EPYC).", "r²SCAN relaxation in a fixed cell, 10 runs (4 k-points): from 63 s (111 atoms, 7 steps) to 3.6 min (111 atoms, spin-polarised, 11 steps) on 16 vCPUs (AMD EPYC), summing to 19 min.", "r²SCAN single point, 17 runs (111 atoms): from 37 s (4 k-points) to 2.0 min (16 k-points) on 16 vCPUs (AMD EPYC), summing to 17 min.", "r²SCAN single point, 2 runs (28 atoms): 15 s (16 k-points) and 29 s (64 k-points) on 4 vCPUs (AMD EPYC).", "r²SCAN single point (111 atoms, 4 k-points, spin-polarised): 2.8 min on 16 vCPUs (AMD EPYC).", "Together these used 11 vCPU-hours.", "Its runs, timed or not, include those on the perfect crystal, but not any shared ones behind its element's energy."]}}